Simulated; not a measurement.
{"formula": "NiAu2Zn", "space_group": "Fm-3m", "property": "relaxed structure and formation energy", "method": {"name": "r²SCAN", "program": "our DFT code", "known_error": "On alloys and other crystals with few anions or none in our tests, it missed measured formation enthalpies by 0.05 eV per atom and volumes by 1.5% on average. Its competing phases and elements may have used any of our builds. Put on one zero, their energies agreed within 0.13 meV per atom in nine of ten, but about one magnetic run in fifty ended in another state."}, "notes": ["A learned potential took the relaxation's first steps, and DFT finished it. No distortion of lower symmetry was looked for, except any that an order of spins or orbitals brings, so the crystal may be unstable against one.", "The values with spin–orbit coupling rest on a further run, with no atom moved. All the others leave it out. In our tests on six compounds, our DFT code and VASP differed by 0.01 eV per atom on average in the coupling's effect on the formation energy.", "The hull is built from a list of measured and predicted phases of these elements, in the same method. Most of those were relaxed by a learned potential and then loosely by DFT, which in a few left the potential's cell as it was.", "In our tests the cohesive energies of 22 transition metals missed by 0.4 eV per atom on average, and a compound carries its elements' errors in proportion.", "The states at the Fermi level are averaged over about 0.1 eV.", "The formation energy is relative to ferromagnetic fcc Ni, fcc Au and hcp Zn."], "values": {"formation_energy_eV_per_atom": -0.087, "energy_above_hull_meV_per_atom": 55, "cohesive_energy_eV_per_atom": 3.33, "band_gap_eV": 0.0, "states_at_fermi_level_per_eV_per_atom": 0.44, "unenhanced_sommerfeld_coefficient_mJ_per_K2_per_mol_of_atoms": 1.03, "density_g_per_cm3": 14.69, "volume_Å3_per_atom": 14.64, "magnetic_order": "none", "formation_energy_with_spin_orbit_eV_per_atom": -0.101, "band_gap_with_spin_orbit_eV": 0.0, "states_at_fermi_level_with_spin_orbit_per_eV_per_atom": 0.45, "dimensions_of_bonding": 3, "is_polar": false, "nearest_neighbours_Å": {"Au–Zn": 2.67, "Ni–Au": 2.67}, "neighbours": {"Ni": "8 Au at 2.67 Å and 6 Zn at 3.08 Å", "Au": "4 Zn at 2.67 Å, 4 Ni at 2.67 Å and 6 Au at 3.08 Å", "Zn": "8 Au at 2.67 Å and 6 Ni at 3.08 Å"}, "lowest_mixture_of_other_formulas": [{"formula": "Au3Zn", "space_group": "Cmce", "share_of_atoms": 0.667, "formation_energy_eV_per_atom": -0.149, "structure_is_from": "the Materials Project"}, {"formula": "NiZn", "space_group": "P4/mmm", "share_of_atoms": 0.167, "formation_energy_eV_per_atom": -0.254, "structure_is_from": "the Materials Project"}, {"formula": "Ni", "share_of_atoms": 0.167}], "energy_above_that_mixture_meV_per_atom": 55}, "structure": {"cell": {"a": 6.164}, "sites": [["Ni", "4a", 0, 0, 0], ["Au", "8c", 0.25, 0.25, 0.25], ["Zn", "4b", 0.5, 0.5, 0.5]], "relaxed_in": "r²SCAN", "before_relaxation": {"source": "a calculated one from the Alexandria database", "space_group": "Fm-3m", "cell": {"a": 6.253}, "sites": [["Ni", "4a", 0, 0, 0], ["Au", "8c", 0.25, 0.25, 0.25], ["Zn", "4b", 0.5, 0.5, 0.5]]}}, "notes_on_the_results": {"notes": ["Another structure of this formula, one built by analogy in space group P4/mmm, lies 33 meV per atom below the crystal. That structure has a formation energy of −0.120 eV per atom and 14.7 Å³ per atom, and is listed with 4 atoms in its primitive cell. On its own mesh of k-points, that structure's gap is zero in r²SCAN.", "The relaxed crystal is itself among the listed phases, one built by analogy with a form of MnAu₂Zn.", "No lower state came from starting with parallel or opposed spins. The first, coarse run had moments, which died in the relaxation."]}, "run_times": {"relaxation_and_ground_state": ["The learned potential PET-OMat, first guess at the structure, which DFT may not use (4 atoms): 7 s on 4 vCPUs (Intel Xeon).", "Our DFT code, r²SCAN single point, 7 runs: from 3 s (4 atoms, 8×8×8 k-mesh, light settings) to 13 s (8 atoms, 256 k-points, spin-polarised, light settings) on 4 vCPUs, summing to 45 s.", "Our DFT code, r²SCAN relaxation, 3 runs (4 atoms, 4 steps): from 10 s (9×9×9 k-mesh, spin-polarised) to 10 s (15×15×15 k-mesh) on 4 vCPUs (Intel Xeon), summing to 30 s.", "Our DFT code, r²SCAN single point with band energies (4 atoms, 9×9×9 k-mesh, bands at 132 k-points): 6 s on 4 vCPUs (Intel Xeon).", "Our DFT code, r²SCAN single point with density of states (4 atoms, 13×13×13 k-mesh): 9 s on 4 vCPUs (Intel Xeon).", "Our DFT code, r²SCAN+SOC single point with density of states (4 atoms, 13×13×13 k-mesh): 7 s on 16 vCPUs (Intel Xeon).", "Together these used 8.3 vCPU-minutes."]}}